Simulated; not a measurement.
{"material": "amorphous Sb₁₆Te₈₄", "family": "infrared chalcogenide glasses", "design": {"base": "Te", "second": "Sb", "second_percent": 16, "third": null, "third_percent": 0, "fourth": null, "fourth_percent": 0}, "nominal_atomic_percent": {"Sb": 16.0, "Te": 84.0}, "method": "One cell of this glass, which learned potentials quenched from the melt and DFT then relaxed. One cell's values scatter about the glass's. The melts were cooled under a load, which was chosen to bring six trial glasses near their measured densities. So fast a quench leaves more disorder than a real glass has, and the composition may really crystallise or unmix. VASP then calculated the cells in r²SCAN+rVV10 at one k-point, without spin. A cell counts as relaxed if no force is over 0.15 eV/Å. A learned potential proposes how the ions follow a strain or a field, and directions in which it slides are pinned. That can leave one cell's modulus a fifth too high. The moduli are Voigt's averages, an upper bound. Neighbours are counted within 0.4 Å of the sum of their covalent radii but not across four-membered rings, and their means are over the atoms. The mean bond length averages each kind of bond's median. The formation energy is from the elements' crystals and molecules, whose runs had their own cutoff and k-meshes, with no correction. The electrons' responses are plain r²SCAN's. The spectrum is of independent electrons on a finer mesh, with the empty bands raised by HSE06's shift. Tauc's line is fitted where α is 100,000 to 400,000 per cm. The index is at 1550 nm, from that spectrum alone. The index leaves out the defects' absorption, below the Tauc gap or under 0.25 eV in r²SCAN. A nearly gapless cell's index can be a fifth from the others'.", "check_against_measurements": {"summary": "Against measurements on chalcogenide films and glasses, this method's mean error, and its root-mean-square error in a change, were: density 3% low and 4% (32 cases, and 1 with no value); Young's modulus 14% low and 20% (32 cases); index 7% high and 11% (18 cases); dielectric constant κ 4% high and 24% (8 cases, and 2 with no value); Tauc gap 22% low and 29% (27 cases). Over amorphous materials of all sorts, they were 1% high and 2% for 50 bond lengths, and 1% high and 13% for 53 coordination numbers. Between like materials the Tauc gap did no better than predicting no change. There were too few cases to judge dielectric constant κ. No formation energy or thermal conductivity was compared.", "properties": {"density": {"bar": "met", "least_change_taken_as_resolved": "10%"}, "Young's modulus": {"bar": "missed, with an error in a change of 20%, against a bar of 13% and 44% for predicting no change", "least_change_taken_as_resolved": "22%"}, "refractive index": {"bar": "missed, with an error in a change of 11%, against a bar of 3.5% and 22% for predicting no change", "least_change_taken_as_resolved": "13%"}, "mean bond length": {"bar": "missed, with an error in a change of 2.7% among films, against a bar of 2% and 22% for predicting no change", "least_change_taken_as_resolved": "4%"}, "mean coordination number": {"bar": "missed, with an error in a change of 13% (15% among films), against a bar of 10% and 69% for predicting no change", "least_change_taken_as_resolved": "17%"}}, "failed": {"Tauc gap, between like materials": "an error in a change of 29%, against a bar of 9% and 24% for predicting no change"}}, "atoms_in_the_cell": {"Sb": 16, "Te": 84}, "density_g_per_cm3": 5.75, "youngs_modulus_gpa": 22.462, "mean_coordination": 2.48, "mean_bond_length_angstrom": 2.892, "formation_energy_ev_per_atom": 0.073, "bulk_modulus_gpa": 17.32, "shear_modulus_gpa": 8.748, "failures": [], "structure_from_the_learned_potential": {"cubic_cell_side_angstrom": 15.093, "positions_angstrom": {"Sb": [[14.597, 10.834, 11.994], [13.703, 6.652, 8.745], [7.158, 6.075, 3.003], [4.209, 12.208, 8.498], [5.122, 4.006, 0.026], [7.445, 2.245, 9.166], [10.587, 0.572, 7.491], [9.857, 6.581, 6.928], [14.694, 4.374, 0.658], [14.281, 7.071, 3.864], [1.314, 0.022, 9.133], [7.565, 6.859, 10.579], [3.039, 6.215, 2.865], [0.286, 8.498, 0.217], [2.545, 1.955, 2.665], [14.569, 10.056, 6.376]], "Te": [[1.241, 4.869, 12.142], [7.592, 4.098, 11.646], [6.86, 14.794, 3.162], [9.877, 0.785, 10.436], [14.254, 0.446, 12.407], [8.509, 7.763, 13.5], [5.399, 10.223, 11.25], [4.118, 14.274, 0.85], [7.495, 14.991, 7.214], [6.296, 1.451, 14.483], [3.32, 13.551, 13.328], [6.307, 10.876, 14.196], [0.369, 11.995, 14.457], [4.774, 7.296, 11.53], [13.182, 1.825, 4.163], [12.631, 9.316, 4.429], [1.468, 3.238, 9.496], [12.158, 12.227, 12.038], [8.332, 9.637, 4.712], [8.244, 1.32, 1.365], [10.868, 0.181, 4.428], [1.375, 12.163, 9.074], [1.423, 3.39, 6.581], [6.201, 1.518, 5.245], [8.858, 3.314, 4.325], [11.239, 0.306, 13.496], [1.025, 7.44, 10.998], [13.075, 13.925, 10.004], [4.093, 6.439, 5.495], [13.402, 4.148, 13.005], [0.3, 14.746, 3.044], [1.967, 0.63, 6.094], [7.739, 5.118, 0.434], [2.886, 7.025, 8.987], [8.979, 13.055, 9.672], [1.835, 6.039, 14.923], [5.149, 9.528, 7.62], [2.765, 12.372, 6.08], [9.591, 3.454, 7.214], [7.254, 11.136, 1.814], [12.229, 14.293, 0.754], [9.984, 9.483, 6.994], [2.303, 12.79, 2.369], [9.499, 7.779, 2.988], [3.344, 9.18, 5.565], [10.788, 3.246, 13.873], [4.785, 4.294, 11.945], [14.826, 0.384, 0.312], [12.509, 5.701, 6.341], [3.978, 0.448, 8.279], [6.366, 13.483, 11.237], [11.924, 12.669, 4.155], [1.404, 8.704, 3.003], [10.595, 3.721, 10.079], [0.7, 3.986, 3.559], [7.723, 9.888, 9.651], [13.109, 9.498, 8.731], [14.061, 12.861, 5.95], [6.612, 6.13, 7.888], [4.918, 3.675, 2.966], [9.83, 9.871, 12.227], [10.867, 6.21, 13.335], [5.403, 0.989, 10.945], [2.081, 2.428, 15.018], [2.003, 0.593, 11.989], [11.986, 2.63, 1.655], [5.039, 12.341, 4.392], [10.502, 6.754, 9.692], [5.216, 8.182, 2.338], [11.373, 10.18, 14.649], [10.871, 4.807, 2.997], [9.735, 12.144, 0.974], [11.294, 12.767, 8.01], [2.613, 10.049, 14.393], [4.893, 7.981, 14.641], [13.582, 3.232, 9.657], [13.405, 1.372, 7.592], [7.91, 13.236, 13.634], [13.04, 6.75, 1.299], [6.729, 11.866, 6.577], [5.223, 3.713, 7.937], [13.898, 10.935, 1.432], [0.819, 6.648, 6.992], [13.479, 8.442, 12.921]]}}, "structure_relaxed_by_dft": {"cubic_cell_side_angstrom": 15.408, "positions_angstrom": {"Sb": [[14.832, 11.115, 12.15], [14.059, 6.833, 8.885], [7.177, 6.197, 3.084], [3.93, 12.703, 8.409], [5.232, 4.075, 0.028], [7.449, 2.237, 9.31], [10.721, 0.556, 7.806], [10.155, 6.425, 7.113], [14.752, 4.614, 0.932], [14.5, 7.36, 3.972], [1.184, 0.219, 9.319], [7.722, 7.031, 10.617], [3.036, 6.351, 2.997], [0.275, 8.705, 0.245], [2.444, 2.224, 2.877], [14.808, 10.303, 6.495]], "Te": [[1.326, 5.292, 12.492], [7.568, 4.336, 11.765], [7.032, 15.062, 3.161], [9.998, 0.643, 10.634], [14.65, 0.454, 12.739], [8.685, 7.865, 13.55], [5.639, 10.544, 11.204], [4.147, 14.511, 0.569], [7.665, 15.275, 7.33], [6.495, 1.589, 14.716], [3.462, 13.677, 13.397], [6.358, 11.154, 14.259], [0.51, 12.218, 14.579], [5.036, 7.836, 11.696], [13.593, 1.804, 4.344], [12.888, 9.654, 4.491], [1.28, 3.323, 9.864], [12.415, 12.504, 12.327], [8.23, 9.647, 5.041], [8.337, 1.316, 1.331], [11.323, 0.154, 4.709], [1.155, 12.652, 8.963], [1.233, 3.607, 6.96], [6.414, 1.421, 5.322], [9.061, 3.331, 4.467], [11.744, 0.368, 14.031], [1.029, 7.785, 11.275], [13.384, 14.271, 10.318], [4.133, 6.659, 5.594], [13.643, 4.262, 13.625], [0.481, 14.633, 2.951], [1.648, 0.804, 6.376], [7.758, 5.275, 0.495], [2.977, 7.22, 9.311], [9.439, 13.062, 9.837], [1.749, 6.041, 15.26], [4.698, 9.815, 8.103], [3.133, 12.835, 5.717], [9.729, 3.377, 7.303], [7.594, 11.243, 1.481], [13.056, 14.831, 0.881], [10.227, 9.513, 7.104], [2.55, 12.901, 2.179], [9.504, 7.814, 3.227], [3.375, 9.403, 5.663], [11.113, 3.313, 14.346], [4.912, 4.594, 12.518], [0.276, 0.022, 0.106], [12.856, 5.821, 6.519], [3.838, 0.619, 8.382], [6.679, 13.848, 11.16], [12.297, 12.993, 4.317], [1.447, 8.827, 3.094], [10.708, 3.606, 10.295], [0.646, 4.167, 3.929], [8.499, 10.044, 9.318], [13.33, 9.655, 8.848], [14.437, 13.099, 6.185], [6.806, 6.155, 7.931], [4.854, 3.641, 3.224], [10.146, 9.973, 12.461], [11.039, 6.297, 13.692], [5.358, 0.936, 10.945], [1.724, 2.732, 0.145], [2.124, 0.52, 12.336], [12.327, 2.691, 1.959], [5.635, 12.341, 4.589], [10.704, 6.538, 9.911], [5.201, 8.277, 2.308], [11.573, 10.428, 14.851], [11.036, 4.932, 3.154], [9.974, 12.397, 0.74], [11.722, 13.069, 8.238], [2.705, 10.116, 14.705], [4.897, 8.136, 14.88], [13.69, 3.314, 10.131], [13.516, 1.516, 8.039], [7.962, 13.421, 13.584], [13.166, 7.088, 1.45], [6.871, 11.695, 7.043], [5.32, 3.809, 8.019], [14.37, 11.198, 1.231], [0.956, 6.858, 7.22], [13.918, 8.673, 13.23]]}}, "run_times": ["melt and quench on a learned NEP in LAMMPS, and an anneal on PET-MAD-S 1.6, 6 runs (100 atoms): 884 to 1,113 s each on 4 vCPUs (AMD EPYC).", "r²SCAN+rVV10 relaxation in VASP, 5 runs (100 atoms): 1,191 to 5,726 s each on 16 vCPUs (AMD EPYC, Intel Xeon).", "a step, with no result, 3 runs: 151 to 189 s each on 16 vCPUs (AMD EPYC).", "r²SCAN+rVV10 elastic constants in VASP, 5 runs (100 atoms): 1,012 to 1,669 s each on 16 vCPUs (AMD EPYC, Intel Xeon).", "HSE06 levels in VASP, 3 runs (100 atoms): 273 to 668 s each on 16 vCPUs (AMD EPYC, Intel Xeon).", "r²SCAN optical spectrum in VASP, 3 runs (100 atoms): 543 to 973 s each on 16 vCPUs (AMD EPYC, Intel Xeon)."]}